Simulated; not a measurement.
{"formula": "C42H22N8O2", "space_group": "C2", "property": "refractive index and optical absorption", "method": {"name": "r²SCAN+rVV10 by independent particles, moved to HSE06's gap, without excitons, local fields, phonons or spin–orbit coupling", "program": "dft", "known_error": "In our tests on three crystals of molecules or rare-gas atoms the refractive index was 6 to 9% too high, partly because their relaxed cells are denser than the measured ones."}, "notes": ["Local fields, which are strong in a molecule or a molecular ion, would lower the index most along its bonds, and can halve the birefringence, though they hardly changed a carbonate's.", "The onsets rest on HSE06's gap, which is too narrow in such crystals, and leave out excitons, which lower a real edge and so take back much of that error, or reverse it. In our two tests, that gap lay 0.3 and 0.4 eV above the measured edge of absorption."], "caution": "Some of these results are doubtful; see the notes after them.", "structure": {"cell": {"a": 26.349, "b": 7.075, "c": 8.709, "beta": 100.78}, "sites": [["C", "4c", 0.0284, 0, 0.0069], ["C", "4c", 0.0425, 0.8363, 0.2647], ["C", "4c", 0.0504, 0.0861, 0.8916], ["C", "4c", 0.0615, 0.9197, 0.1386], ["C", "4c", 0.0754, 0.7771, 0.3968], ["C", "4c", 0.0866, 0.2912, 0.4267], ["C", "4c", 0.0905, 0.4165, 0.169], ["C", "4c", 0.0947, 0.5501, 0.9146], ["C", "4c", 0.1043, 0.0785, 0.896], ["C", "4c", 0.1154, 0.345, 0.3118], ["C", "4c", 0.1163, 0.9259, 0.149], ["C", "4c", 0.1198, 0.4805, 0.0623], ["C", "4c", 0.1298, 0.7915, 0.4113], ["C", "4c", 0.1365, 0.0005, 0.022], ["C", "4c", 0.1492, 0.8611, 0.2865], ["C", "4c", 0.164, 0.7313, 0.5602], ["C", "4c", 0.1698, 0.3329, 0.3481], ["C", "4c", 0.1743, 0.4726, 0.0997], ["C", "4c", 0.1942, 0.2577, 0.4948], ["C", "4c", 0.1991, 0.3967, 0.2414], ["C", "4c", 0.2043, 0.5437, 0.993], ["H", "4c", 0.0013, 0.8213, 0.2571], ["H", "4c", 0.0365, 0.2145, 0.6925], ["H", "4c", 0.0487, 0.4215, 0.1426], ["H", "4c", 0.0598, 0.7177, 0.4933], ["H", "4c", 0.1199, 0.1406, 0.8007], ["H", "4c", 0.1495, 0.604, 0.6084], ["H", "4c", 0.1654, 0.8401, 0.6504], ["H", "4c", 0.178, 1.0003, 0.0277], ["H", "4c", 0.1908, 0.8686, 0.2921], ["H", "4c", 0.2034, 0.7049, 0.5436], ["H", "4c", 0.2407, 0.3897, 0.268], ["O", "4c", 0.0188, 0.182, 0.7786], ["N", "4c", 0.0652, 0.2538, 0.5265], ["N", "4c", 0.0742, 0.6019, 0.7928], ["N", "4c", 0.2132, 0.1978, 0.6155], ["N", "4c", 0.2286, 0.6043, 0.9069]], "relaxed_in": "r²SCAN+rVV10", "starting_structure": "a measured one from the Crystallography Open Database"}, "values": {"refractive_index_at_long_wavelengths": 1.93, "electronic_permittivity": 3.74, "refractive_index_at_589_nm": 1.96, "refractive_index_at_589_nm_by_polarisation": {"along b": 1.63, "nearly perpendicular to the bc plane": 2.0, "at 5° from c": 2.2}, "birefringence_at_long_wavelengths": 0.373, "birefringence_at_589_nm": 0.563, "abbe_number": null, "onset_of_direct_absorption_at_1_per_μm_eV": 1.52, "onset_above_band_gap_eV": 0.11, "onset_of_direct_absorption_at_10_per_μm_eV": 2.53, "direct_absorption_at_589_nm_per_μm": 0.097, "efficiency_of_an_ideal_solar_cell_0.5_μm_thick_by_direct_absorption_percent": 20.2}, "ground_state": {"method": "r²SCAN+rVV10", "program": "dft", "energy_above_hull_meV_per_atom": 305, "magnetic_order": "none"}, "notes_on_the_results": {"notes": ["Every transition is moved up by 0.61 eV, which makes the least direct gap 1.41 eV, as in HSE06. That is also its band gap.", "The transition across r²SCAN+rVV10's least direct gap, at Γ, is forbidden or nearly so: its Kane energy 2|p|²/m is under 0.01 eV. The first transition at that point whose mean Kane energy is 1 eV or more lies 2.66 eV higher.", "Some polarisation reaches 1 per μm at 1.42 eV, but from 2.08 to 2.38 eV none does, and only at 2.46 eV do they all. The first polarisation lies along b and the last at 5° from c, 90° apart. In between, the strongest absorption falls back to 0.00 per μm, at 2.24 eV.", "Up to 8 eV, the mean ε₂, smoothed by 0.1 eV, has 6 peaks, of which the lowest in energy and the most prominent are 0.49 at 1.9 eV, 1.1 at 2.6 eV, 6.7 at 4.5 eV and 5.6 at 5.0 eV.", "Light of 589 nm lies above the direct gap, so the index there is the real part of a complex one, which we haven't tested and which can change fast with the wavelength. The mean index rises by 0.1128 from 656 to 486 nm, for an Abbe number of 8.5, which doesn't count, since the crystal absorbs at or near those wavelengths.", "Sunlight (AM1.5G) offers 32.4 mA/cm² above the band gap of 1.41 eV, of which a film 500 nm thick on a mirror, with no reflection at its front, absorbs 19.9. With only the radiative loss of a perfect absorber with that gap, a film's efficiency would be 20.2%.", "A weaker band lies below the main absorption, and the onset at 1 per μm may be either's.", "The remaining notes are on the crystal's structure and ground state.", "In our tests on crystals of molecules, so narrow a gap in r²SCAN+rVV10 was typically 25 to 40% narrower than HSE06's, which may itself be too narrow."]}, "run_times": {"this_property": ["HSE06 single point with band energies (74 atoms, 15 k-points, bands at 5 k-points): 72 s on 32 vCPUs (Intel Xeon).", "r²SCAN+rVV10 single point with independent-particle optics (74 atoms, 48 k-points, 308 bands, k·p interpolation between the k-points): 3.0 min on 16 vCPUs (Intel Xeon).", "r²SCAN+rVV10 single point with independent-particle optics (74 atoms, 48 k-points, 1 k-point for the optics, 90 empty bands): 2.2 min on 16 vCPUs (Intel Xeon).", "Together these used 2.0 vCPU-hours."]}}